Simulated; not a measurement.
{"formula": "K2BaCeF8", "space_group": "I-4m2", "property": "spin–orbit splittings at the band edges", "method": {"name": "r²SCAN with spin–orbit coupling", "program": "dft", "known_error": "In our tests on 11 semiconductors with no atom heavier than tellurium, r²SCAN's split-off energies were typically 5% under the measured ones (in Carrier and Wei, arXiv:cond-mat/0403409), while its gaps are usually too narrow, and its spin splittings have had only one test against measurement (Sakano et al., arXiv:1205.3005)."}, "notes": ["The bands, and so the gap, were made self-consistent with spin–orbit coupling, with no atom moved.", "Coordinates of k are in the reciprocal axes of the conventional cell.", "The remaining notes are on the crystal's structure and ground state.", "The gap of a halide in r²SCAN is typically 25 to 35% too narrow, by our tests."], "values": {"r²SCAN_gap_without_the_coupling_eV": 3.07, "r²SCAN_gap_with_the_coupling_eV": 2.92, "valence_top_at": "Γ", "conduction_bottom_at": "zone-boundary point k = (0, 0, 1)", "valence_spin_splitting_meV": 0, "valence_spin_splitting_coefficient_α_eV_Å": "under 0.05", "conduction_spin_splitting_meV": 0, "conduction_spin_splitting_coefficient_α_eV_Å": "under 0.05"}, "structure": {"cell": {"a": 5.986, "c": 11.716}, "sites": [["K", "2a", 0, 0, 0], ["K", "2c", 0, 0.5, 0.25], ["Ba", "2b", 0, 0, 0.5], ["Ce", "2d", 0, 0.5, 0.75], ["F", "16j", 0.2181, 0.2777, 0.6368]], "relaxed_in": "r²SCAN", "starting_structure": "a calculated one from the Alexandria database"}, "ground_state": {"method": "r²SCAN", "program": "dft", "energy_above_hull_meV_per_atom": 3, "magnetic_order": "none"}, "notes_on_the_results": {"notes": ["Without the coupling, the conduction edge at the zone-boundary point k = (0, 0, 1) has three levels within 34 meV. With it, the second pair of levels there lies 15 meV higher than the first, and the third 109 meV higher. The closest fit to one threefold level has a split-off energy of 98 meV, with the reverse of the coupling's sign in p orbitals. That doesn't count as a value, since they may be unrelated f levels of Ce.", "Without the coupling, the valence edge isn't a threefold level that lies clear of the other bands, so it gets no split-off energy.", "Spins at the valence edge: the band's two branches lie within 1 meV of each other. Near Γ they have no splitting that is linear in k, or one with a coefficient under 0.05 eV Å.", "Spins at the conduction edge: the band's two branches lie within 1 meV of each other. Near the zone-boundary point k = (0, 0, 1) they have no splitting that is linear in k, or one with a coefficient under 0.05 eV Å."]}, "run_times": {"this_property": ["r²SCAN+SOC single point with band energies (12 atoms, 75 k-points, with a search for the band edges over many further k-points): 28 s on 16 vCPUs (AMD EPYC)."]}}